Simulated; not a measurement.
{"formula": "Na2Mn(SO4)2·2H2O", "space_group": "P2_1/c", "property": "refractive index and optical absorption", "method": {"name": "r²SCAN+U by independent particles, moved to HSE06's gap, without excitons, local fields, phonons or spin–orbit coupling", "program": "dft", "known_error": "We have no test on magnets, and in our tests on 54 other crystals with direct gaps over 1.2 eV, it missed the refractive index measured below the gap by 3% on average."}, "notes": ["In a magnet one shift for all transitions is crude, and those within an ion's own shell, which colour many such crystals, are missing.", "The onsets share the error of HSE06's gap. We have no test on such salts of divalent manganese, and in our tests on ten ionic halides without moments, to which it gave 4 to 6 eV, HSE06 was 1.1 to 2.6 eV narrower than the measured band gap.", "The remaining notes are on the crystal's structure and ground state.", "In our tests on oxides of divalent Mn or Ni, the gap in r²SCAN with a U was mostly too narrow, by up to 1.8 eV.", "r²SCAN+U can choose the wrong magnetic order, or give one to a crystal that really has none."], "caution": "Some of these results are doubtful; see the notes after them.", "values": {"refractive_index_at_long_wavelengths": 1.57, "electronic_permittivity": 2.47, "refractive_index_at_589_nm": 1.58, "refractive_index_at_589_nm_by_polarisation": {"at 27° from c": 1.57, "along b": 1.58, "at 43° from a": 1.6}, "birefringence_at_long_wavelengths": 0.029, "birefringence_at_589_nm": 0.029, "abbe_number": 78, "onset_of_direct_absorption_at_1_per_μm_eV": 6.54, "onset_above_band_gap_eV": 0.59, "onset_of_direct_absorption_at_10_per_μm_eV": 8.6, "direct_absorption_at_589_nm_per_μm": 0, "efficiency_of_an_ideal_solar_cell_0.5_μm_thick_by_direct_absorption_percent": 0.0}, "measured": ["Measured: refractive index 1.531 (at 589 nm, least principal value).", "Measured: refractive index 1.545 (at 589 nm, middle principal value).", "Measured: refractive index 1.553 (at 589 nm, greatest principal value)."], "structure": {"cell": {"a": 5.768, "b": 12.93, "c": 5.507, "beta": 106.35}, "sites": [["Na", "4e", 0.421, 0.119, 0.7438], ["Mn", "2a", 0, 0, 0], ["H", "4e", 0.0924, 0.2071, -0.0041], ["H", "4e", 0.3195, 0.1571, 0.1842], ["S", "4e", 0.2302, 0.6177, 0.074], ["O", "4e", 0.006, 0.1685, 0.4848], ["O", "4e", 0.1906, 0.1436, 0.0269], ["O", "4e", 0.2368, 0.5421, 0.8702], ["O", "4e", 0.2776, 0.5596, 0.318], ["O", "4e", 0.4277, 0.693, 0.0912]], "relaxed_in": "r²SCAN+U (U = 1.7 eV on Mn)", "starting_structure": "a measured one from the Crystallography Open Database"}, "ground_state": {"method": "r²SCAN+U", "program": "dft", "energy_above_hull_meV_per_atom": 0, "magnetic_order": "antiferromagnetic"}, "notes_on_the_results": {"notes": ["Every transition is moved up by 1.12 eV, which makes the least direct gap 6.01 eV, as in HSE06. The band gap in HSE06 is 5.94 eV, and without phonons nothing is absorbed between the two.", "The transition across r²SCAN+U's least direct gap is forbidden or nearly so: its Kane energy 2|p|²/m is under 0.01 eV. The first transition at that point whose mean Kane energy is 1 eV or more lies 2.71 eV higher.", "Direct absorption that is under 1 per μm, but can still matter in a thick piece, begins at the least direct gap of 6.01 eV.", "Some polarisation reaches 1 per μm at 6.51 eV, but from 6.95 to 7.13 eV none does, and only at 7.64 eV do they all. The first polarisation lies along c and the last nearly perpendicular to the bc plane, 82° apart. In between, the strongest absorption falls back to 0.60 per μm, at 6.76 eV.", "Up to 13 eV, the mean ε₂, smoothed, has peaks of 0.37 at 7.9 eV and 3.2 at 11.6 eV.", "A weaker band lies below the main absorption, and the onset at 1 per μm may be either's."]}, "run_times": {"this_property": ["HSE06 single point with band energies (76 atoms, 8 k-points, bands at 4 k-points, spin-polarised): 2.4 min on 32 vCPUs (AMD EPYC).", "r²SCAN+U single point with independent-particle optics, 2 runs (76 atoms, 56 k-points, spin-polarised): 6.8 min (1 k-point for the optics, 145 empty bands) and 2.6 h (208 empty bands) on 16 vCPUs (AMD EPYC).", "Together these used 45 vCPU-hours."]}}